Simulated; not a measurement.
{"formula": "GeVI4", "space_group": "C2/m", "property": "electric field gradients and quadrupole couplings", "method": {"name": "r²SCAN+U+rVV10 (U = 1 eV on V)", "program": "dft", "known_error": "In our tests on 74 crystals, none a known magnet or with a U, 83 quadrupole couplings lay typically 10% from the measured ones, but small ones can be far off, and in four salts with nearly degenerate d orbitals Fe's Mössbauer splittings were mostly 1.6 to 3 times too large."}, "notes": ["The gradients are for atoms at rest. Vzz is the tensor's principal value of largest size. A coupling is the size of eQVzz/h, for the isotope's tabulated quadrupole moment Q (Stone, IAEA, INDC(NDS)-0833, 2021). A site's number counts its element's sites in the structure's order.", "Spin–orbit coupling is left out, which can move the gradients at and beside I. In our tests it moved some heavy elements' by next to nothing, and Bi's in Bi₂Se₃ by over half.", "The gradients are those of the magnetic state, whose order, uneven filling of the orbitals or slight distortion can give a site a gradient or an asymmetry that the structure's symmetry forbids. Where it makes a site's atoms differ, the largest is given. An NQR line leaves out the hyperfine field of that order, which would split it.", "The remaining notes are on the crystal's structure and ground state.", "In our tests on five chlorides and bromides, the gap in r²SCAN with a U was up to 1.5 eV too narrow.", "r²SCAN+U+rVV10 can choose the wrong magnetic order, or give one to a crystal that really has none."], "structure": {"cell": {"a": 15.409, "b": 4.157, "c": 7.236, "beta": 117.81}, "sites": [["Ge", "2a", 0, 0, 0], ["V", "2d", 0, 0.5, 0.5], ["I", "4i", 0.1209, 0, 0.7764], ["I", "4i", 0.3754, 0, 0.6974]], "relaxed_in": "r²SCAN+U+rVV10 (U = 1 eV on V)", "starting_structure": "a calculated one from the Alexandria database"}, "values": {"sites": {"Ge": {"Vzz_1e21_V_per_m2": 0.82, "asymmetry": 0.24, "isotope": "73Ge", "quadrupole_coupling_size_MHz": 3.86, "highest_NQR_line_MHz": 0.641}, "V": {"Vzz_1e21_V_per_m2": 0.3, "asymmetry": 0.26, "isotope": "51V", "quadrupole_coupling_size_MHz": 0.379, "highest_NQR_line_MHz": 0.081}, "I1": {"Vzz_1e21_V_per_m2": -7.3, "asymmetry": 0.64, "Vzz_axis": "at 48° to its shortest bond (to V)", "isotope": "127I", "quadrupole_coupling_size_MHz": 122, "highest_NQR_line_MHz": 34.1}, "I2": {"Vzz_1e21_V_per_m2": -6.25, "asymmetry": 0.69, "Vzz_axis": "at 17° to its shortest bond (to V)", "isotope": "127I", "quadrupole_coupling_size_MHz": 104, "highest_NQR_line_MHz": 28.9}}}, "ground_state": {"method": "r²SCAN+U+rVV10", "program": "dft", "energy_above_hull_meV_per_atom": 7, "magnetic_order": "ferromagnetic"}, "notes_on_the_results": {"notes": ["By Löwdin's projections, I1's p orbital along the axis of Vzz holds 1.82 electrons, and the two across it 1.74 each on average; I2's p orbital along the axis of Vzz holds 1.80 electrons, and the two across it 1.70 each on average. These counts move charge from anions to cations, so they compare only between sites with like neighbours, and to about 0.03 electron. In our tests an imbalance of under 0.2 electron followed the gradient poorly."]}, "run_times": {"this_property": ["r²SCAN+U+rVV10 single point with electric field gradients (6 atoms, 240 k-points, spin-polarised): 11 s on 16 vCPUs (AMD EPYC).", "r²SCAN+U+rVV10 single point (6 atoms, 240 k-points, spin-polarised): 32 s on 16 vCPUs (Intel Xeon).", "Together these used 11 vCPU-minutes."]}}